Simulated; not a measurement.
{"material": "amorphous SiO₂/largely crystalline HfO₂ with an oxide layer of 75% Mg and 25% Zr", "family": "dipole layers between amorphous silica and largely crystalline hafnia", "design": {"dopant": "Zr", "codopant": "Mg", "share": 75}, "added_cations_1e14_per_cm2": {"Mg": 5.44, "Zr": 1.81}, "method": "Learned potentials made this structure. NEP89 quenched the two films, and PET-MAD relaxed them, and then, with every mass set to 25 u, melted the middle of the stack at 5000 K, held it at 3200 K for 4.5 ps, cooled it to 1400 K in 9 ps and then to 100 K, and relaxed it. r²SCAN at 500 eV (PAW, Γ point, dipole correction) then relaxed it for up to 12 steps, towards 0.12 eV/Å. Atoms tagged 0 stayed where the potentials put them, and those tagged 2 moved as one body. The undoped stacks' and crystalline oxides' values were calculated beforehand in the DFT code, with the same PAW files. A threshold shift is the vacuum step of a blank, which is the same stack with a layer of HfO₂, less this stack's.", "check_against_measurements": "This method missed its check: for six elements, differences between mean shifts were 0.32 V off, where 0.25 was allowed and predicting no change gives 0.44. That supports a large change's direction, and not its size. The other quantities are unchecked. No measured shift was compared for Zr.", "limits": "There is no silicon channel, gate metal or fixed charge, and the layer was put at the interface by hand. The potentials have no explicit long-range electrostatics. PET-MAD's energies favour large dipoles more than r²SCAN's do, so it probably exaggerates differences between layers. The slab's free faces can set its gap. The melt's height is fixed by an assumed volume for each oxide, which the added thickness mostly repeats.", "note": "This is one small glass. Its step scatters from glass to glass by 0.6 to 1.2 V, depending on the layer, so only the mean of many is a prediction. A state's shares are as the DFT code divides it among the atoms, and another division would give other shares.", "zero_of_the_shifts": "The blank only adds HfO₂ to HfO₂, which should shift nothing, yet its vacuum step lies 0.26 ± 0.05 V from that of the stack with no layer, for an unknown cause. So the zero of these shifts is unsure by about that much, and those from the blank were mostly more negative than the measured ones. This layer's mean shift is negative from the blank and positive from the stack with no layer, so the calculation doesn't show which way it moves a threshold.", "threshold_shift_of_all_cells_V": {"mean": -0.155, "standard_error": 0.074, "cells": 128, "mean_from_the_stack_with_no_layer": 0.11}, "r2SCAN": {"vacuum_step_hafnia_less_silica_eV": -2.055, "slab_gap_eV": 3.71, "highest_filled_state_shares": {"Si": 0.03, "O": 0.95, "Hf": 0.0, "Mg": 0.01, "Zr": 0.0}, "lowest_empty_state_shares": {"Si": 0.0, "O": 0.4, "Hf": 0.58, "Mg": 0.0, "Zr": 0.03}, "threshold_shift_V": -0.347, "largest_force_left_eV_per_angstrom": 0.095, "dopants": {"Mg": {"effective_coordination_number": 3.82, "oxygen_bond_angstrom": 1.976, "share_of_its_oxygens_on_Si": 0.85, "share_of_its_oxygens_on_Hf": 0.4}, "Zr": {"effective_coordination_number": 5.01, "oxygen_bond_angstrom": 2.064, "share_of_its_oxygens_on_Si": 0.5, "share_of_its_oxygens_on_Hf": 0.7}}, "Si_O_Si_bridges": 36, "oxygens_on_one_Si": 24, "O_O_bonds": 0}, "structure_from_the_learned_potentials": {"cell_angstrom": [10.5, 10.5, 28.0], "elements": "Si O O O O O Si Si Si O O Si O O O O Si O Si O O Si Si O O O Si O O Si O O Si Si O Si O Si O O Si Si Si O O O O O Si O O O O O O O O O Si O O O Si O Si O Si O O O Si O Hf Hf Hf O O O O O O O O O O O O Hf Hf Hf O O Hf Hf Hf O Hf Hf O Hf Hf O O O O O Hf O O O Hf Hf O Hf O O O Hf O Hf O O O O O O O O Hf O O O O O O Hf Hf Hf O Hf O O O O Mg Mg O O O Mg O Zr Mg O O O Mg Zr Mg O O O", "tags": "111000101110100101011000000101000111100011001001010100101011011010010101222211222112211111121122212121211122111121112212211112222212212122211122111111111111111111", "positions_angstrom": [[10.385, 2.075, 12.916], [8.951, 5.55, 9.762], [0.948, 3.075, 12.335], [1.648, 9.165, 5.486], [3.771, 7.743, 5.109], [7.476, 1.032, 5.75], [8.883, 0.631, 10.85], [8.667, 5.42, 8.163], [3.619, 2.472, 15.062], [7.688, 0.778, 9.8], [3.781, 1.959, 16.663], [5.131, 8.196, 5.896], [9.055, 1.94, 11.854], [7.151, 5.95, 8.043], [3.136, 3.356, 7.052], [1.613, 5.579, 13.894], [9.757, 3.975, 6.14], [6.872, 8.137, 12.838], [4.71, 3.02, 7.024], [5.655, 10.216, 14.822], [1.758, 4.314, 9.188], [0.182, 9.459, 6.102], [2.316, 7.725, 5.805], [6.136, 0.165, 7.772], [9.752, 8.157, 5.765], [8.655, 4.036, 7.329], [6.038, 0.501, 6.212], [2.841, 10.051, 14.976], [9.465, 2.635, 5.335], [9.563, 5.906, 11.293], [4.958, 1.707, 6.086], [1.26, 6.576, 5.386], [10.224, 6.617, 5.95], [4.228, 10.353, 14.027], [6.022, 7.919, 15.905], [5.103, 2.594, 10.185], [3.323, 6.446, 11.978], [5.891, 5.716, 7.054], [1.317, 1.88, 8.353], [0.708, 3.971, 6.857], [6.262, 0.065, 9.404], [5.998, 9.527, 16.239], [0.189, 0.71, 8.512], [9.818, 6.382, 7.522], [5.753, 6.526, 10.722], [0.458, 9.828, 7.678], [9.933, 0.17, 5.387], [3.852, 3.331, 10.914], [9.016, 1.282, 6.103], [6.318, 3.416, 10.865], [6.062, 6.858, 5.88], [10.297, 0.457, 10.056], [9.345, 1.273, 7.724], [4.539, 5.926, 7.945], [3.533, 7.898, 9.69], [2.402, 7.455, 7.415], [6.57, 5.312, 15.475], [9.585, 5.311, 5.212], [8.394, 8.506, 12.559], [0.692, 6.054, 11.458], [4.741, 8.423, 7.466], [5.171, 0.944, 10.253], [5.84, 4.355, 14.358], [5.104, 2.772, 8.568], [1.823, 6.551, 12.601], [5.697, 9.625, 5.389], [1.774, 3.389, 7.922], [8.914, 4.921, 12.328], [5.662, 4.224, 6.454], [4.209, 9.448, 12.711], [3.788, 7.325, 8.222], [6.227, 9.034, 9.977], [4.343, 4.249, 22.452], [7.843, 9.501, 22.47], [6.092, 1.584, 21.355], [7.843, 0.469, 21.077], [2.527, 7.11, 19.31], [9.576, 4.902, 15.802], [6.094, 8.207, 22.839], [4.344, 2.996, 20.867], [7.846, 8.251, 20.884], [6.05, 7.073, 19.16], [1.494, 4.298, 16.881], [6.09, 5.396, 22.884], [6.089, 0.15, 22.891], [0.486, 9.879, 16.217], [2.394, 9.503, 18.395], [2.693, 5.728, 17.792], [4.376, 8.583, 18.782], [6.039, 6.191, 17.27], [4.126, 7.111, 17.347], [4.343, 0.468, 21.07], [2.467, 0.302, 16.886], [0.968, 3.059, 18.691], [4.342, 9.503, 22.466], [0.842, 0.47, 21.07], [0.842, 4.25, 22.457], [7.964, 3.062, 18.736], [4.345, 8.248, 20.883], [4.664, 8.042, 11.271], [7.841, 4.248, 22.455], [6.068, 9.565, 19.22], [2.592, 0.153, 22.888], [1.548, 8.067, 13.078], [9.597, 9.569, 18.638], [2.658, 1.714, 19.14], [2.594, 6.839, 21.364], [9.589, 2.957, 22.83], [9.581, 1.716, 19.163], [6.094, 2.252, 19.096], [4.24, 2.946, 18.676], [9.41, 5.826, 17.574], [9.596, 8.209, 22.84], [7.718, 8.596, 18.791], [6.913, 3.211, 14.01], [4.599, 4.656, 17.673], [7.843, 5.724, 21.072], [9.592, 1.587, 21.359], [7.476, 4.796, 17.957], [9.594, 6.84, 21.365], [2.594, 5.397, 22.885], [4.625, 9.862, 17.138], [8.333, 2.198, 16.914], [9.587, 7.092, 19.301], [4.156, 1.479, 13.895], [2.594, 2.957, 22.822], [0.838, 2.997, 20.873], [9.594, 0.152, 22.891], [2.593, 1.586, 21.353], [7.842, 2.997, 20.87], [2.578, 4.275, 19.171], [9.592, 5.397, 22.885], [0.844, 5.722, 21.071], [8.876, 7.436, 11.34], [0.843, 8.247, 20.883], [0.761, 8.268, 18.789], [0.842, 9.504, 22.466], [6.093, 6.839, 21.363], [6.091, 2.955, 22.824], [0.789, 4.141, 14.932], [9.823, 4.249, 18.772], [5.634, 5.419, 13.19], [4.344, 5.722, 21.066], [2.593, 8.209, 22.837], [7.685, 3.457, 12.182], [8.3, 3.45, 15.358], [7.958, 7.197, 17.322], [0.82, 6.841, 17.372], [8.559, 9.915, 11.81], [6.44, 6.962, 14.248], [9.379, 8.527, 13.843], [0.676, 9.415, 14.201], [7.287, 7.29, 9.987], [4.411, 3.861, 14.933], [0.373, 0.552, 13.205], [9.827, 2.735, 14.306], [4.907, 4.97, 11.455], [9.521, 0.579, 17.294], [1.986, 3.758, 10.936], [0.843, 1.586, 17.26], [7.452, 9.93, 16.952], [2.043, 2.59, 14.88]]}, "structure_after_r2SCAN": {"cell_angstrom": [10.5, 10.5, 28.0], "elements": "Si O O O O O Si Si Si O O Si O O O O Si O Si O O Si Si O O O Si O O Si O O Si Si O Si O Si O O Si Si Si O O O O O Si O O O O O O O O O Si O O O Si O Si O Si O O O Si O Hf Hf Hf O O O O O O O O O O O O Hf Hf Hf O O Hf Hf Hf O Hf Hf O Hf Hf O O O O O Hf O O O Hf Hf O Hf O O O Hf O Hf O O O O O O O O Hf O O O O O O Hf Hf Hf O Hf O O O O Mg Mg O O O Mg O Zr Mg O O O Mg Zr Mg O O O", "tags": "111000101110100101011000000101000111100011001001010100101011011010010101222211222112211111121122212121211122111121112212211112222212212122211122111111111111111111", "positions_angstrom": [[10.47, 1.726, 12.858], [8.968, 5.451, 9.757], [0.961, 2.884, 12.406], [1.648, 9.165, 5.486], [3.771, 7.743, 5.109], [7.476, 1.032, 5.75], [8.902, 0.398, 10.838], [8.667, 5.42, 8.163], [3.723, 2.044, 15.05], [7.691, 0.577, 9.821], [3.867, 1.467, 16.624], [5.131, 8.196, 5.896], [9.109, 1.688, 11.851], [7.151, 5.95, 8.043], [3.136, 3.356, 7.052], [1.73, 5.232, 13.896], [9.757, 3.975, 6.14], [7.036, 7.84, 12.93], [4.71, 3.02, 7.024], [5.771, 9.782, 14.896], [1.768, 4.274, 9.218], [0.182, 9.459, 6.102], [2.316, 7.725, 5.805], [6.136, 0.165, 7.772], [9.752, 8.157, 5.765], [8.655, 4.036, 7.329], [6.038, 0.501, 6.212], [2.98, 9.681, 14.985], [9.465, 2.635, 5.335], [9.618, 5.688, 11.297], [4.958, 1.707, 6.086], [1.26, 6.576, 5.386], [10.224, 6.617, 5.95], [4.372, 9.975, 14.078], [6.092, 7.42, 15.936], [5.08, 2.447, 10.159], [3.381, 6.141, 11.93], [5.891, 5.716, 7.054], [1.317, 1.88, 8.353], [0.708, 3.971, 6.857], [6.249, -0.08, 9.384], [6.074, 9.017, 16.282], [0.189, 0.71, 8.512], [9.818, 6.382, 7.522], [5.815, 6.342, 10.754], [0.458, 9.828, 7.678], [9.933, 0.17, 5.387], [3.831, 3.137, 10.924], [9.016, 1.282, 6.103], [6.311, 3.219, 10.863], [6.062, 6.858, 5.88], [10.312, 0.339, 10.032], [9.345, 1.273, 7.724], [4.539, 5.926, 7.945], [3.502, 7.823, 9.707], [2.402, 7.455, 7.415], [6.711, 4.836, 15.426], [9.585, 5.311, 5.212], [8.524, 8.287, 12.618], [0.752, 5.733, 11.488], [4.741, 8.423, 7.466], [5.138, 0.801, 10.191], [5.931, 3.934, 14.305], [5.104, 2.772, 8.568], [1.906, 6.216, 12.61], [5.697, 9.625, 5.389], [1.774, 3.389, 7.922], [8.923, 4.685, 12.284], [5.662, 4.224, 6.454], [4.325, 9.106, 12.748], [3.788, 7.325, 8.222], [6.214, 8.878, 9.95], [4.414, 3.557, 22.383], [7.914, 8.81, 22.401], [6.163, 0.893, 21.286], [7.914, -0.222, 21.008], [2.606, 6.438, 19.247], [9.644, 4.385, 15.696], [6.165, 7.516, 22.77], [4.414, 2.304, 20.798], [7.917, 7.559, 20.815], [6.13, 6.408, 19.115], [1.517, 3.728, 16.823], [6.161, 4.705, 22.815], [6.16, -0.541, 22.822], [0.637, 9.365, 16.175], [2.462, 8.863, 18.389], [2.777, 5.093, 17.72], [4.427, 7.937, 18.727], [6.116, 5.588, 17.226], [4.187, 6.5, 17.268], [4.414, -0.223, 21.001], [2.561, -0.224, 16.967], [1.028, 2.469, 18.618], [4.413, 8.812, 22.398], [0.913, -0.222, 21.001], [0.913, 3.559, 22.388], [8.029, 2.421, 18.654], [4.416, 7.557, 20.814], [4.66, 7.803, 11.25], [7.912, 3.557, 22.386], [6.142, 8.877, 19.171], [2.663, -0.538, 22.819], [1.658, 7.74, 13.05], [9.703, 8.918, 18.565], [2.753, 1.04, 19.015], [2.665, 6.147, 21.295], [9.66, 2.265, 22.761], [9.627, 1.054, 19.099], [6.168, 1.608, 19.032], [4.334, 2.327, 18.608], [9.486, 5.2, 17.506], [9.666, 7.518, 22.771], [7.82, 7.957, 18.742], [6.993, 2.796, 13.906], [4.7, 4.054, 17.666], [7.914, 5.033, 21.003], [9.663, 0.896, 21.29], [7.551, 4.153, 17.865], [9.665, 6.148, 21.296], [2.665, 4.706, 22.816], [4.679, 9.321, 17.162], [8.421, 1.593, 16.836], [9.666, 6.434, 19.243], [4.332, 1.085, 13.897], [2.665, 2.266, 22.753], [0.909, 2.305, 20.804], [9.664, -0.539, 22.822], [2.664, 0.894, 21.284], [7.913, 2.306, 20.801], [2.655, 3.624, 19.102], [9.663, 4.706, 22.816], [0.915, 5.03, 21.002], [9.024, 7.238, 11.4], [0.914, 7.556, 20.814], [0.841, 7.625, 18.726], [0.913, 8.812, 22.397], [6.164, 6.148, 21.294], [6.162, 2.264, 22.755], [0.868, 3.695, 14.803], [9.872, 3.605, 18.71], [5.676, 5.056, 13.203], [4.415, 5.03, 20.997], [2.664, 7.518, 22.768], [7.739, 3.189, 12.106], [8.371, 2.892, 15.307], [8.042, 6.579, 17.271], [0.893, 6.231, 17.311], [8.592, 9.666, 11.783], [6.535, 6.554, 14.224], [9.539, 8.374, 13.865], [0.886, 9.157, 14.132], [7.349, 7.175, 10.076], [4.53, 3.433, 14.946], [0.563, 0.228, 12.993], [9.927, 2.219, 14.308], [4.945, 4.756, 11.446], [9.597, -0.043, 17.24], [1.976, 3.632, 10.952], [0.909, 1.034, 17.207], [7.552, 9.365, 16.977], [2.166, 2.187, 14.797]]}, "run_times": ["melt and quench of 2 cells with the learned potential PET-MAD, 64 runs (162 atoms): 2,016 to 4,498 s each on 4 vCPUs (AMD EPYC, Intel Xeon).", "r²SCAN relaxation, 128 runs (162 atoms): 100 to 1,011 s each on 16 vCPUs (AMD EPYC, Intel Xeon).", "HSE06 single point, 4 runs (162 atoms): 415 to 846 s each on 16 vCPUs (AMD EPYC, Intel Xeon)."]}